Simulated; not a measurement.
{"formula": "SrCu4Ga4", "space_group": "I4/m", "property": "electric field gradients and quadrupole couplings", "method": {"name": "r²SCAN", "program": "dft", "known_error": "In our tests on 74 crystals, 83 quadrupole couplings of various elements lay typically 10% from the measured ones, and within 25% four times in five, though small ones can be far off."}, "notes": ["The gradients are for atoms at rest. Vzz is the tensor's principal value of largest size. A coupling is the size of eQVzz/h, for the isotope's tabulated quadrupole moment Q (Stone, IAEA, INDC(NDS)-0833, 2021)."], "caution": "Some of these results are doubtful; see the notes after them.", "structure": {"cell": {"a": 8.379, "c": 4.512}, "sites": [["Sr", "2a", 0, 0, 0], ["Cu", "8h", 0.2016, 0.3246, 0], ["Ga", "8h", 0.1144, 0.6078, 0]], "relaxed_in": "r²SCAN", "starting_structure": "a calculated one from the Alexandria database"}, "values": {"sites": {"Sr": {"Vzz_1e21_V_per_m2": 6.05, "asymmetry": 0.0, "isotope": "87Sr", "quadrupole_coupling_size_MHz": 44.6, "highest_NQR_line_MHz": 7.43}, "Cu": {"Vzz_1e21_V_per_m2": 3.84, "asymmetry": 0.12, "Vzz_axis": "at right angles to c", "isotope": "63Cu", "quadrupole_coupling_size_MHz": 20.4, "highest_NQR_line_MHz": 10.2}, "Ga": {"Vzz_1e21_V_per_m2": -4.41, "asymmetry": 0.16, "isotope": "69Ga", "quadrupole_coupling_size_MHz": 18.2, "highest_NQR_line_MHz": 9.15}}}, "ground_state": {"method": "r²SCAN", "program": "dft", "energy_above_hull_meV_per_atom": 99, "magnetic_order": "none"}, "notes_on_the_results": {"notes": ["Among the atoms of Cu, Vzz lies along 2 different directions.", "By Löwdin's projections, Cu's d orbitals hold 9.72 electrons, and dxy + dx²−y² − (dxz + dyz)/2 − dz² is −0.09, with z along the axis of Vzz. These counts move charge from anions to cations, so they compare only between sites with like neighbours, and to about 0.03 electron. A positive imbalance makes Vzz more positive, but uneven p orbitals, which aren't counted, often outweigh it.", "At Sr and Ga, a coarser mesh of k-points may change the gradient by up to a quarter, or by 0.04 × 10²¹ V/m² where it is small."]}, "run_times": {"this_property": ["r²SCAN single point with electric field gradients, 2 runs (9 atoms): 16 s (2,592 k-points) and 17 s (1,215 k-points) on 16 vCPUs.", "r²SCAN single point (9 atoms, 648 k-points): 63 s on 4 vCPUs (Intel Xeon).", "Together these used 13 vCPU-minutes."]}}